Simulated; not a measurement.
{"formula": "Sr2CaP4", "space_group": "Fdd2", "property": "Seebeck coefficient against doping and temperature", "of": {"carriers": "holes"}, "method": {"name": "Boltzmann equation at a constant relaxation time, on r²SCAN's bands with spin–orbit coupling and without rVV10", "program": "The DFT code and BoltzTraP2 26.3.1", "known_error": "In our only tests with gaps over 1 eV in r²SCAN, on three oxides and TiCoSb, whose gaps reach 2.2 eV, it fell short of all 14 measured coefficients, typically by a third. Our checks add no k-points between the lines that a note describes, so a value can occasionally be off by several times what they show, above all where many bands cross near an edge, as in a supercell."}, "notes": ["Each mass is that of one parabolic band with as many holes and the same conductivity or Seebeck coefficient. Those are of the holes alone, and count the undoped crystal's own among them.", "The values without an axis are for grains of all orientations side by side.", "While one sign of carrier conducts, the coefficient depends on how the relaxation time changes with energy, and not on its length. The second set of values has scattering in proportion to the density of states, which in doped crystals missed measurements by more, nearly always falling short, and sometimes had the wrong sign.", "The highest power factor is sought among the dopings of 10¹⁷ to 10²¹ per cm³ that give the coefficient the carriers' own sign, and leave the Fermi level within 0.5 eV of the gap.", "Doping only moves the Fermi level in the static crystal's bands, which is crude at 10²¹ per cm³. Phonon drag and polarons are left out, and whether the crystal can be so doped or so heated isn't calculated."], "caution": "Some of these results are doubtful; see the notes after them.", "structure": {"cell": {"a": 14.197, "b": 17.255, "c": 5.632}, "sites": [["Sr", "16b", 0.0023, 0.1688, 0], ["Ca", "8a", 0, 0, 0.4885], ["P", "16b", 0.0799, 0.4991, 0.4914], ["P", "16b", 0.0958, 0.1724, 0.5006]], "relaxed_in": "r²SCAN+rVV10", "starting_structure": "a calculated one, made by putting other elements into a structure from the Materials Project or the Crystallography Open Database and relaxing it with the learned potential PET-OMat"}, "values": {"net_doping_per_cm3": [1e+18, 1e+19, 1e+20, 1e+21], "seebeck_coefficient_microvolt_per_K": {"300 K": [669, 471, 276, 93], "600 K": [735, 537, 339, 144], "900 K": [313, 562, 372, 175]}, "seebeck_coefficient_with_scattering_by_density_of_states_microvolt_per_K": {"300 K": [621, 424, 234, 81], "600 K": [708, 511, 314, 126], "900 K": [-158, 518, 348, 152]}, "seebeck_coefficient_by_axis_microvolt_per_K": {"a": {"300 K": [694, 496, 300, 112], "600 K": [762, 563, 365, 169], "900 K": [638, 591, 394, 195]}, "b": {"300 K": [652, 453, 258, 83], "600 K": [720, 522, 324, 132], "900 K": [93, 542, 358, 161]}, "c": {"300 K": [668, 470, 274, 86], "600 K": [725, 527, 328, 130], "900 K": [269, 550, 361, 163]}}, "conductivity_over_relaxation_time_1e18_per_ohm_m_s": {"300 K": [0.016, 0.16, 1.6, 13], "600 K": [0.013, 0.13, 1.3, 11], "900 K": [0.017, 0.11, 1.1, 9.7]}, "conductivity_over_relaxation_time_by_axis_1e18_per_ohm_m_s": {"a": {"300 K": [0.012, 0.12, 1.2, 12], "600 K": [0.012, 0.12, 1.2, 12], "900 K": [0.014, 0.11, 1.1, 11]}, "b": {"300 K": [0.015, 0.15, 1.5, 11], "600 K": [0.011, 0.11, 1.1, 9.0], "900 K": [0.017, 0.086, 0.84, 7.3]}, "c": {"300 K": [0.02, 0.2, 2.0, 17], "600 K": [0.016, 0.16, 1.6, 14], "900 K": [0.021, 0.13, 1.2, 11]}}, "undoped_seebeck_coefficient_microvolt_per_K": {"600 K": -502, "900 K": -352}, "undoped_seebeck_coefficient_with_scattering_by_density_of_states_microvolt_per_K": {"600 K": -846, "900 K": -555}, "undoped_seebeck_coefficient_by_axis_microvolt_per_K": {"a": {"600 K": 219, "900 K": 181}, "b": {"600 K": -695, "900 K": -512}, "c": {"600 K": -541, "900 K": -385}}, "undoped_conductivity_over_relaxation_time_1e18_per_ohm_m_s": {"600 K": 0.00029, "900 K": 0.018}, "undoped_conductivity_over_relaxation_time_by_axis_1e18_per_ohm_m_s": {"a": {"600 K": 0.00012, "900 K": 0.008}, "b": {"600 K": 0.00036, "900 K": 0.022}, "c": {"600 K": 0.00039, "900 K": 0.022}}, "undoped_carriers_of_each_sign_per_cm3": {"600 K": 5700000000000000.0, "900 K": 4.2e+17}, "fermi_level_below_the_valence_band_top_eV": {"300 K": [-0.14, -0.08, -0.01, 0.08], "600 K": [-0.33, -0.21, -0.09, 0.06], "900 K": [-0.53, -0.36, -0.18, 0.02]}, "conductivity_mass_in_electron_masses": {"300 K": [1.8, 1.8, 1.8, 2.1], "600 K": [2.2, 2.2, 2.2, 2.5], "900 K": [2.6, 2.6, 2.6, 2.9]}, "seebeck_mass_in_electron_masses": {"300 K": [3.9, 3.9, 3.9, 3.3], "600 K": [3.3, 3.2, 3.2, 2.9], "900 K": [2.8, 2.8, 2.8, 2.6]}, "highest_power_factor_over_relaxation_time_1e10_W_per_m_K2_s": {"300 K": 16, "600 K": 25, "900 K": 30}, "doping_at_that_power_factor_per_cm3": {"300 K": 4e+20, "600 K": 6e+20, "900 K": 9e+20}, "seebeck_coefficient_at_that_power_factor_microvolt_per_K": {"300 K": 169, "600 K": 182, "900 K": 188}, "gap_of_these_bands_eV": 1.1}, "ground_state": {"method": "r²SCAN+rVV10", "program": "dft", "energy_above_hull_meV_per_atom": 14, "magnetic_order": "none"}, "notes_on_the_results": {"notes": ["The undoped crystal's own electrons and holes change the coefficient by 10 μV/K or more up to 10¹⁸ per cm³ at 900 K, and the second set's often at heavier doping and lower temperature too. Those values hang on the gap, and on giving electrons and holes the same relaxation time. r²SCAN usually makes a gap too narrow. HSE06 gives these bands a gap of 1.50 eV.", "The bands have a gap of 1.10 eV, against a gap of 1.10 eV without spin–orbit coupling.", "Within 0.3 eV of their top, the valence bands have maxima at a point near k = (0.01, 0.01, 0.49) (2 valleys), at Γ (one valley, 0.11 eV lower) and at the zone-boundary point k = (0, 1, 0) (one valley, 0.12 eV lower). Here k is in the reciprocal axes of the conventional cell. Valleys with a barrier of under 15 meV between them count as one. Where two bands cross, the interpolation can make the crossing look like a valley.", "The sums count the calculated bands' states within 1.2 eV of the band edges, with BoltzTraP2's limit on the Fermi function's argument (fd._FD_XMAX) set to 60. For the second set, our script finds the mean squared velocity at each energy in bins of 0.005 meV, on up to eight randomly shifted k-meshes.", "BoltzTraP2 interpolated the bands from 843 k-points that symmetry leaves distinct, and misses further points near the edges by about 1 meV. The crystal's lattice planes lie up to 8.6 Å apart, so each k-point near a band edge was put on a line of 16 across the zone, at right angles to those planes. As a check, the sums were repeated with lines of half as many, and with a Fourier series that is smoother from one line to the next, each time with other random shifts. That changes the given tables of Seebeck coefficients and conductivities by 3% or less, with a coefficient's size taken as at least 86 μV/K and at most 500.", "The undoped values hang on the gap, and the coefficient above all on the assumption that electrons and holes have the same relaxation time. At 600 K they hold only for a perfect crystal, since a real one's defects can outnumber so few carriers. At 300 K so few carriers cross the gap that they aren't given.", "The remaining notes are on the crystal's structure and ground state.", "At its size, the gap in r²SCAN+rVV10 is typically 20 to 40% too narrow, by our tests, and can be under half the real one."]}, "run_times": {"this_property": ["r²SCAN single point, 2 runs (14 atoms): 10 s (24 k-points) and 30 s (160 k-points) on 4 vCPUs (AMD EPYC).", "r²SCAN single point with band energies (14 atoms, 24 k-points, bands at 45 k-points): 11 s on 16 vCPUs (AMD EPYC).", "r²SCAN single point with band energies (14 atoms, 24 k-points, bands at 11 k-points): 19 s on 4 vCPUs (AMD EPYC).", "r²SCAN+SOC single point with band energies, 3 runs (14 atoms, 24 k-points): from 24 s (bands at 37 k-points) to 2.2 min (bands at 190 k-points) on 16 vCPUs (Intel Xeon), summing to 3.6 min.", "r²SCAN+SOC single point with band energies, 3 runs (14 atoms, 24 k-points): from 2.1 min (bands at 188 k-points) to 3.0 min (bands at 187 k-points) on 16 vCPUs (Intel Xeon), summing to 7.2 min.", "BoltzTraP2, band interpolation and Boltzmann transport, 3 runs (14 atoms, 20 bands): from 29 s (631 irreducible k-points) to 40 s (843 irreducible k-points) on 4 vCPUs (AMD EPYC), summing to 1.7 min.", "BoltzTraP2, band interpolation and search for valleys (14 atoms, 20 bands, 287 irreducible k-points): 3 s on 4 vCPUs (Intel Xeon).", "Together these used 3.1 vCPU-hours."]}}